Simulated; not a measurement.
{"formula": "Ac2CuNiO6", "space_group": "Fm-3m", "property": "band gap", "method": {"name": "HSE06, without phonons or spin–orbit coupling", "program": "dft", "known_error": "In our tests HSE06 and r²SCAN disagreed on which magnets are half-metals, as on Co₂MnSi and Co₂FeSi, and we have no test of one spin's gap against measurement."}, "notes": ["HSE06 exaggerates a metal's splitting of the spins, and can make a half-metal of one that really has no such gap, or no moments.", "The calculation keeps the crystal's symmetry, so it could miss a gap that needs orbitals or charges to order, or atoms to pair.", "The remaining notes are on the crystal's structure and ground state.", "r²SCAN binds monovalent Cu in oxides too weakly against divalent Cu and the metal, by about 0.1 eV for each Cu atom in our test against measurement. So it makes Cu₂O unstable against CuO and Cu, though the real one is stable.", "r²SCAN+U can choose the wrong magnetic order, or give one to a crystal that really has none."], "caution": "The crystal's structure or ground state is in some doubt; see the notes after the results.", "structure": {"cell": {"a": 7.816}, "sites": [["Cu", "4a", 0, 0, 0], ["Ni", "4b", 0.5, 0.5, 0.5], ["Ac", "8c", 0.25, 0.25, 0.25], ["O", "24e", 0.2538, 0, 0]], "relaxed_in": "r²SCAN+U (U = 2.4 eV on Ni)", "starting_structure": "a calculated one from the Alexandria database"}, "values": {"band_gap_eV": 0.0, "gap_of_one_spin_eV": 3.67, "sizes_of_the_largest_moments_within_atomic_spheres_μB": {"Cu": 0.91, "Ni": 0.86, "O": 0.16}}, "ground_state": {"method": "r²SCAN+U", "program": "dft", "energy_above_hull_meV_per_atom": 24, "band_gap_eV": 0.0, "band_gap_with_spin_orbit_eV": 0.0, "magnetic_order": "ferrimagnetic"}, "notes_on_the_results": {"notes": ["It is a half-metal in HSE06: the majority spin has a gap of 3.67 eV, with the Fermi level about 0.9 eV above the gap's lower edge.", "In r²SCAN+U it isn't a half-metal.", "The remaining notes are on the crystal's structure and ground state.", "The crystal comes out as a metal with its U, which suits insulators: a U favours moments, and an order of charges or orbitals that would open a gap can be missed."]}, "run_times": {"this_property": ["HSE06 single point with band energies, 2 runs (10 atoms, 5×5×5 k-mesh, bands at 7 k-points, spin-polarised): 50 to 56 s each on 16 vCPUs (Intel Xeon).", "PBEsol+U single point, 6 runs (10 atoms, 3×3×3 k-mesh, spin-polarised): 8 to 11 s each on 4 vCPUs (Intel Xeon), summing to 57 s.", "PBEsol+U search for the lowest filling of the orbitals (10 atoms, 3×3×3 k-mesh, spin-polarised, light settings): 22 s on 4 vCPUs (Intel Xeon).", "Together these used 34 vCPU-minutes."]}}